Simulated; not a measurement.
{"formula": "Ca3CuRhO6", "space_group": "C2/c", "property": "magnetic ground state among collinear orders", "method": {"name": "r²SCAN", "program": "dft", "known_error": "On insulators without a U in our tests, it told rightly whether a magnet has a net moment or is an antiferromagnet in 124 of 135, missed measured ordered moments by 0.4 μB on average, and gave an order to 9 of 22 that really have none. Its competing phases and elements may have used one too. Put on one zero, their energies agreed within 0.13 meV per atom in nine of ten, but about one magnetic run in fifty ended in another state."}, "notes": ["The moments are spins alone, and a site's is that within a sphere whose radius is about 0.4 of its atom's shortest bond. That holds only a third to three quarters of a 4d or 5d ion's spin.", "A label such as O1 counts that element's sites, in the structure's order.", "r²SCAN binds monovalent Cu in oxides too weakly against divalent Cu and the metal, by about 0.1 eV for each Cu atom in our test against measurement. So it makes Cu₂O unstable against CuO and Cu, though the real one is stable."], "caution": "Some of these results are doubtful; see the notes after them.", "structure": {"cell": {"a": 8.927, "b": 9.236, "c": 6.451, "beta": 90.76}, "sites": [["Ca", "4e", 0, 0.1015, 0.25], ["Ca", "8f", 0.1891, 0.4242, 0.3769], ["Cu", "4e", 0, 0.688, 0.25], ["Rh", "4c", 0.25, 0.25, 0], ["O", "8f", 0.0538, 0.3461, 0.0433], ["O", "8f", 0.142, 0.0686, 0.9337], ["O", "8f", 0.2153, 0.3171, 0.7051]], "relaxed_in": "r²SCAN", "starting_structure": "a measured one from the Crystallography Open Database"}, "values": {"magnetic_order": "ferrimagnetic", "kind_of_order_is_decided_in_this_method": true, "net_moment_μB_per_formula_unit": 0.0, "site_moments_μB": {"Cu": 0.58, "Rh": -0.47, "O1": 0.04, "O2": -0.11, "O3": 0.07}, "list_of_orders": [{"order": "the ground state's order (spins opposed in all of the Cu–Rh pairs at 2.80 Å, none of the Cu–Cu pairs at 4.74 Å and none of the Rh–Rh pairs at 5.47 Å)", "energy_meV_per_magnetic_atom": 0}, {"order": "spins opposed in all of the Cu–Rh pairs at 2.80 Å, half of the Cu–Cu pairs at 4.74 Å and none of the Rh–Rh pairs at 5.47 Å", "energy_meV_per_magnetic_atom": 2.0}, {"order": "spins opposed in all of the Cu–Rh pairs at 2.80 Å, all of the Cu–Cu pairs at 4.74 Å and none of the Rh–Rh pairs at 5.47 Å", "energy_meV_per_magnetic_atom": 5.2}]}, "ground_state": {"method": "r²SCAN", "program": "dft", "energy_above_hull_meV_per_atom": 20}, "notes_on_the_results": {"notes": ["By their coarse meshes of k-points, the list's energies can be several meV off.", "Spins are opposed in all of the Cu–Rh pairs at 2.80 Å.", "This is the lowest state found from 11 collinear starts. The list's distances and energies, per Cu or Rh atom, are from rougher runs with fewer k-points, on the structure relaxed from parallel spins. Some spins of a parallel start turned over by themselves, so there is no relaxed parallel state to compare with. The list leaves out further states, from +10.3 up.", "Without a U, the gap in r²SCAN of a compound with moments on an open d shell can be several times too narrow.", "The ground state leaves out spin–orbit coupling, which is strong on Rh, and can change or remove the moments, and with them the order and any gap."]}}